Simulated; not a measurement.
{"subject": "Segregation of Al in place of W to the (114)[1-10] symmetric tilt boundary of WSi2 (C11b)", "series": ["Guests in place of W at the (114)[1-10] symmetric tilt boundary of WSi2 (C11b), in which the guest changes", "Al in place of W at the grain boundaries of WSi2 (C11b), in which the boundary changes"], "method": "Plane-wave PAW r²SCAN, at a cutoff of 330 eV, with no spin–orbit coupling, zero-point energy or entropy. The periodic cell has 144 sites and one guest for every 0.82 nm² of the boundary, 9.1 Å from its images. Its size is fixed, and its second boundary, whose atoms are held, is 12.0 Å away. The learned potential PET-MAD proposed forms at the boundary from 37 starts. r²SCAN relaxed 5 of those forms, mostly the likeliest to be lowest. The perfect crystal, in a cell of 81 sites, was searched likewise. Throughout, the perfect crystal included, the guest replaces one W atom. It may prefer another sort of site, which isn't compared here. A guest beside a vacancy wasn't tried, and a large one may lie lower there. Relaxations ran to 0.015 eV/Å, looser than the program's default, on 4 k-points with a Gaussian smearing of 0.25 eV. Each energy is a single point on 29 k-points, at a smearing of 0.15 eV, with a search for lower electronic states, extrapolated to no smearing. In those the program solves a few k-points and interpolates to the rest, which isn't its default, and the search's trials take a coarser mesh. The other cells' meshes are about as dense. The other methods are such single points on r²SCAN's lowest structures, scaled to their own volume of WSi2: PBEsol (330 eV, lengths × 0.9988) and RPBE (330 eV, lengths × 1.011). Neighbours are an element's atoms up to 1.25 times as far as its nearest. A segregation energy is a form's energy less that of the guest's lowest form in the perfect crystal, so a negative one means that the boundary binds it. The perfect crystal's lowest form was also relaxed in r²SCAN in a cell of 432 sites. That changes its lowest energy by -0.24 eV in r²SCAN, -0.17 eV in PBEsol and -0.18 eV in RPBE, and the segregation energies count from there. Whether the guest would dissolve or precipitate isn't tested.", "known_errors": "In our tests on 6 cases in conducting compounds, twice the area moved the lowest segregation energy by 0.03 eV on average (3% of the mean size, and at most 0.05 eV), and the change in the work of separation by 0.02 eV on average (2% of the mean size, and at most 0.03 eV). Harder searches on other potentials found a form over 0.05 eV lower, in the bulk or at the boundary, in 1 of 20 random cases, and on the faces in 1 of 20. The wider cells were of NiAl, RuAl and TiN, the searches were in those, ZrN and TaN, and neither had a silicide or an antisite. In MoSi2 and WSi2 a defect's energy can converge slowly with the cell's size. So a weak binding's sign may differ at a lower coverage. ", "lab_check": "Too few measurements could be compared to pass or fail our segregation energies in conducting compounds. Against the only one, a loosely measured free energy in NiAl, r²SCAN bound the guest too strongly, by 438% of the measured size.", "clean_boundary": {"method": "r²SCAN", "crystal": "C11b", "disorientation_deg": 81.48, "energy_J_m2": 2.038, "excess_volume_A": 0.17, "work_of_separation_J_m2": 3.56, "roomiest_hole_radius_A": 2.04, "roomiest_hole_radius_in_the_bulk_A": 1.74, "repeat_in_coincidence_cells": 1, "found_by": "A search of 1,028 trials on interatomic potentials, ranked by the learned PET-MAD, varied the grains' slide, the boundary's number of atoms and its repeat, at the crystal's composition. r²SCAN relaxed the lowest candidates, and this is the lowest of those that ended soundly, or the simplest that ties with it. Another form lies within 3% of its energy."}, "in_the_perfect_crystal": [{"form": "in place of W", "r²SCAN": {"site_without_the_guest": {"neighbours": "10 Si at a mean 2.61 Å and 4 W at a mean 3.21 Å", "Voronoi_volume_A3": 13.4}, "guest_to_neighbours_A": {"Si": [2.61, 2.61, 2.66, 2.66, 2.66, 2.66, 2.66, 2.66, 2.66, 2.66], "W": [3.21, 3.21, 3.22, 3.22]}, "guest_Voronoi_volume_A3": 13.9, "largest_move_of_the_host_A": 0.06, "guest_Bader_charge_e": 2.17}}], "at_the_boundary": [{"form": "in place of W, 0.6 Å from the plane", "such_places_per_nm2": 3.68, "r²SCAN": {"site_without_the_guest": {"neighbours": "10 Si at a mean 2.64 Å and 4 W at a mean 3.33 Å", "Voronoi_volume_A3": 14.2}, "guest_off_that_site_A": 0.33, "guest_to_neighbours_A": {"Si": [2.52, 2.54, 2.62, 2.66, 2.69, 2.71, 2.78, 2.8, 2.88], "W": [2.87, 2.88, 3.48]}, "guest_Voronoi_volume_A3": 14.9, "largest_move_of_the_host_A": 0.14, "guest_Bader_charge_e": 2.02, "segregation_energy_eV": -1.78}}, {"form": "in place of W, 1.1 Å from the plane", "such_places_per_nm2": 3.68, "r²SCAN": {"site_without_the_guest": {"neighbours": "8 Si at a mean 2.55 Å and 5 W at a mean 3.31 Å", "Voronoi_volume_A3": 14.1}, "guest_to_neighbours_A": {"Si": [2.45, 2.47, 2.56, 2.64, 2.67, 2.7, 2.7, 2.85], "W": [2.89, 2.95, 3.28, 3.46]}, "guest_Voronoi_volume_A3": 14.9, "largest_move_of_the_host_A": 0.17, "guest_Bader_charge_e": 2.02, "segregation_energy_eV": -1.48}}, {"form": "in place of W, 2.1 Å from the plane (the roomiest site)", "such_places_per_nm2": 3.68, "r²SCAN": {"site_without_the_guest": {"neighbours": "9 Si at a mean 2.61 Å and 5 W at a mean 3.23 Å", "Voronoi_volume_A3": 14.2}, "guest_to_neighbours_A": {"Si": [2.59, 2.59, 2.63, 2.67, 2.68, 2.71, 2.75, 2.76, 2.79], "W": [2.82, 3.12, 3.12, 3.34, 3.49]}, "guest_Voronoi_volume_A3": 14.8, "largest_move_of_the_host_A": 0.22, "guest_Bader_charge_e": 1.96, "segregation_energy_eV": -1.27}}, {"form": "in place of W, 2.5 Å from the plane", "such_places_per_nm2": 3.68, "r²SCAN": {"site_without_the_guest": {"neighbours": "10 Si at a mean 2.64 Å and 4 W at a mean 3.21 Å", "Voronoi_volume_A3": 13.9}, "guest_to_neighbours_A": {"Si": [2.58, 2.58, 2.62, 2.65, 2.66, 2.69, 2.76, 2.79, 2.81, 2.99], "W": [2.87, 3.24, 3.26, 3.36]}, "guest_Voronoi_volume_A3": 14.8, "largest_move_of_the_host_A": 0.16, "guest_Bader_charge_e": 2.06, "segregation_energy_eV": -1.08}}, {"form": "in place of W, 3.6 Å from the plane (the tightest site)", "such_places_per_nm2": 3.68, "r²SCAN": {"site_without_the_guest": {"neighbours": "10 Si at a mean 2.62 Å and 4 W at a mean 3.21 Å", "Voronoi_volume_A3": 13.5}, "guest_to_neighbours_A": {"Si": [2.57, 2.62, 2.64, 2.65, 2.66, 2.67, 2.7, 2.7, 2.72, 2.78], "W": [3.06, 3.16, 3.25, 3.27]}, "guest_Voronoi_volume_A3": 14.2, "largest_move_of_the_host_A": 0.13, "guest_Bader_charge_e": 2.12, "segregation_energy_eV": -0.39}}], "lowest_form": {"segregation_energy_eV": {"r²SCAN": -1.78, "PBEsol": -1.7, "RPBE": -1.62}, "agreement": "The methods agree on the sign. In r²SCAN, PBEsol and RPBE the boundary binds the guest. They span 0.16 eV, or 9% of the largest."}, "cohesion": {"method": "The cell is parted at the weakest cut that was found for the clean boundary (others may be as weak) by 13 Å of vacuum, with a dipole correction, and relaxed. The change in the work of separation is the guest's energy on the faces less that in its lowest form at the boundary (Rice and Wang's measure), so a positive one strengthens it and a negative one embrittles it. This is ideal brittle parting, with no plasticity, and it matters only as far as the guest gathers there. r²SCAN relaxed 3 of the potential's forms on the faces.", "lab_check": "Too few measurements could be compared to pass or fail our changes to cohesion in conducting compounds. r²SCAN had the right sign for 0 of 2 guests that mechanical tests find to strengthen NiAl's boundaries, or for 2 of 2 with the guest left where the cut finds it. No other compound was checked.", "with_the_guest_in_its_lowest_form_on_or_just_under_either_face": {"form": "in place of W, 1.0 Å beneath the outermost plane of a face that ends in Si, though open to the vacuum", "r²SCAN": {"site_without_the_guest": {"neighbours": "7 Si at a mean 2.56 Å and 2 W at a mean 3.09 Å"}, "guest_to_neighbours_A": {"Si": [2.51, 2.51, 2.6, 2.61, 2.69, 2.77, 2.77], "W": [3.19, 3.19]}, "largest_move_of_the_host_A": 0.17, "guest_Bader_charge_e": 1.91, "change_in_work_function_eV": 0.02, "segregation_energy_eV": -3.55}, "change_in_work_of_separation_eV_per_guest": {"r²SCAN": -1.77, "PBEsol": -1.69, "RPBE": -1.55}, "at_this_coverage": {"r²SCAN": {"J_m2": -0.35, "percent_of_the_clean_work": -9.8}}, "agreement": "The methods agree on the sign. In r²SCAN, PBEsol and RPBE it lowers the work of separation of the boundary. They span 0.22 eV, or 12% of the largest."}, "with_the_guest_left_where_that_cut_finds_it": "the same form"}, "structure": {"about": "The lowest form at the boundary, relaxed in r²SCAN, in Å, from the guest outwards. The boundary is normal to z.", "cell": [[6.813, -5.988, 0.0], [6.813, 5.988, 0.0], [0.0, 0.0, 24.01]], "atoms": "Al 0.00 0.00 0.00; Si 1.96 1.00 1.22; Si -0.58 -2.37 0.70; Si 0.37 -0.94 -2.42; Si -2.36 0.70 -0.99; Si 2.32 0.77 -1.13; Si 0.35 1.74 -2.05; Si -0.49 -0.71 2.64; Si -1.01 2.59 -0.31; W 1.76 -1.53 1.68; W -1.83 -1.66 -1.48; Si -0.42 1.86 2.16; Si -2.70 0.96 1.34; W 2.66 -1.70 -1.47; Si 1.34 -3.35 -0.19; W -2.81 -1.58 1.71; Si -1.94 -0.02 -3.44; Si 1.82 0.14 3.66; Si 1.73 3.68 0.65; W 4.33 0.23 0.20; W -1.99 2.54 -2.92; Si 2.62 -0.03 -3.47; W 0.33 0.83 -4.42; W 0.40 4.25 -1.49; W 1.84 2.71 3.14; W 0.28 -3.45 -2.94; Si 3.69 2.67 -0.21; W -0.43 -3.27 3.17; Si -2.73 0.12 3.71; Si 3.98 -2.26 0.67; W 2.57 2.57 -2.95; W -0.50 4.40 1.67; W -0.45 1.00 4.64; W -4.81 0.22 0.22; Si -4.19 -0.91 -2.28; Si 4.11 -0.70 2.66; W -2.71 2.72 3.14; Si 1.87 -4.11 2.18; Si -4.27 1.72 -2.00; Si 4.15 1.86 2.18; Si -1.96 -2.56 -3.92; Si -1.97 -4.25 -2.01; Si 1.83 -2.42 4.13; Si -0.35 -5.00 1.27; Si 0.29 3.42 -3.92; Si 0.31 -1.73 -4.91; Si 2.58 -2.58 -3.91; Si -0.44 -1.56 5.14; Si -0.06 -5.29 -1.08; Si -0.42 3.56 4.11; Si 4.89 -0.91 -2.28; Si -2.71 -2.43 4.14; Si -5.01 -0.71 2.66; Si -1.96 1.69 -5.37; W -4.23 0.83 -4.39; Si 1.84 1.85 5.62; Si 2.59 1.69 -5.38; W 4.10 0.99 4.64; W -1.96 -0.88 -5.90; W 1.84 -0.72 6.11; W 2.58 -0.88 -5.90; Si -2.71 1.85 5.63; W 4.86 0.83 -4.40; Si -4.23 -1.71 -4.89; W -2.71 -0.73 6.12; Si 4.10 -1.56 5.14; Si 0.30 -0.04 -6.88; Si 0.30 2.53 -6.39; Si 0.31 -4.30 -5.37; W -4.99 1.00 4.65; Si -0.43 -4.14 5.63; Si 4.85 -1.72 -4.88; Si -0.43 0.12 7.12; Si -0.43 2.69 6.64; Si -4.98 -1.57 5.14; Si -6.48 -0.05 -3.45; Si 6.37 0.13 3.67; Si -1.97 -3.45 -6.39; Si 1.84 -3.29 6.64; Si 2.57 -3.46 -6.39; W 0.30 5.10 -5.90; W 0.30 -2.61 -7.37; Si -2.70 -3.30 6.64; W -0.43 -2.44 7.61; W -0.43 5.26 6.10; Si -4.24 -0.04 -6.87; Si -1.98 0.82 -7.88; Si 4.12 0.11 7.12; Si 2.56 0.81 -7.89; W -1.97 3.38 -7.37; Si 1.86 0.96 8.09; Si 4.84 -0.04 -6.87; W 2.57 3.38 -7.37; Si -2.68 0.96 8.10; W 1.84 3.55 7.61; Si -4.97 0.11 7.12; Si -1.97 -1.74 -8.33; W -2.70 3.55 7.60; Si 1.83 -1.57 8.55; Si 2.57 -1.74 -8.33; W 0.28 1.66 -8.86; Si -2.71 -1.57 8.56; W -0.38 1.84 9.08; Si 0.30 4.25 -8.33; Si 0.30 -0.90 -9.36; Si 0.29 -5.17 -7.88; Si -0.41 -5.03 8.10; Si -0.44 4.41 8.55; Si -0.44 -0.69 9.70; W -4.26 1.66 -8.86; W 4.16 1.83 9.08; W 1.89 -4.15 9.08; W 4.82 1.66 -8.86; Si -4.25 -0.90 -9.36; Si -2.04 2.50 -9.83; Si 0.24 -3.48 -9.84; Si 2.51 2.51 -9.84; W -1.93 -0.05 -10.31; Si 1.88 2.65 9.99; Si -0.39 -3.34 9.99; Si 4.10 -0.69 9.70; Si 4.84 -0.90 -9.36; W 2.61 -0.05 -10.32; Si -2.66 2.65 9.99; W 1.78 0.09 10.52; W -2.76 0.09 10.52; Si -4.98 -0.69 9.70; Si -2.07 -2.58 -10.72; Si 0.20 3.41 -10.72; Si 2.47 -2.58 -10.72; Si 0.39 0.70 -11.34; Si 2.21 -2.32 10.93; Si -2.33 -2.32 10.93; Si -0.06 3.66 10.93; W 0.07 -1.81 -11.84; Si -1.49 1.76 11.79; Si -4.15 0.70 -11.34; W -6.48 -0.05 -10.31; W 6.32 0.09 10.52; Si 3.05 1.76 11.79; Si 4.94 0.70 -11.34; Si 0.78 -4.23 11.79; W -4.47 -1.81 -11.84; W 4.61 -1.81 -11.84"}, "run_times": ["relaxations with the learned potential PET-MAD, which propose the guest's sites, 3 runs (81 to 144 atoms): 50 to 461 s each on 16 vCPUs (AMD EPYC, Intel Xeon).", "r²SCAN relaxation, 15 runs (81 to 144 atoms): 31 to 642 s each on 8 vCPUs (AMD EPYC, Intel Xeon).", "r²SCAN single point, with a search for lower electronic states, in the DFT code, 4 runs (81 atoms): 164 to 310 s each on 8 vCPUs (AMD EPYC).", "PBEsol stresses of the perfect crystal, for its lattice, in the DFT code (3 atoms): 22 s on 16 vCPUs (AMD EPYC).", "PBEsol single point, with a search for lower electronic states, in the DFT code, 4 runs (81 atoms): 87 to 205 s each on 8 vCPUs (AMD EPYC, Intel Xeon).", "RPBE stresses of the perfect crystal, for its lattice, in the DFT code (3 atoms): 25 s on 16 vCPUs (AMD EPYC).", "RPBE single point, with a search for lower electronic states, in the DFT code, 4 runs (81 atoms): 98 to 165 s each on 8 vCPUs (AMD EPYC).", "r²SCAN single point, with a search for lower electronic states, in the DFT code, 2 runs (144 atoms): 22 to 30 s each on one H200.", "r²SCAN single point, with a search for lower electronic states, in the DFT code, 6 runs (144 atoms): 208 to 952 s each on 16 vCPUs (AMD EPYC, Intel Xeon, Intel Xeon 6975P-C).", "PBEsol single point, with a search for lower electronic states, in the DFT code, 2 runs (144 atoms): 169 to 330 s each on 16 vCPUs (AMD EPYC, Intel Xeon).", "PBEsol single point, with a search for lower electronic states, in the DFT code, 4 runs (144 to 432 atoms): 15 to 29 s each on one H100.", "RPBE single point, with a search for lower electronic states, in the DFT code, 2 runs (144 atoms): 244 to 540 s each on 16 vCPUs (Intel Xeon).", "RPBE single point, with a search for lower electronic states, in the DFT code, 2 runs (144 atoms): 16 to 23 s each on one H200.", "r²SCAN relaxation (432 atoms): 15 s on one H100.", "r²SCAN single point, with a search for lower electronic states, in the DFT code, 2 runs (432 atoms): 51 s each on one H100.", "RPBE single point, with a search for lower electronic states, in the DFT code, 2 runs (432 atoms): 29 to 31 s each on one H100."]}